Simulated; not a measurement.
{"formula": "Y3CuGeS7", "space_group": "P6_3", "property": "point defect", "of": {"defect": "Zr on Y's site"}, "method": {"name": "r²SCAN supercell at one k-point, searched from several starting structures in PBEsol, corrected for its size, and set against HSE06's band edges", "program": "VASP 6.6.1, with our DFT code for the band edges and the permittivity, and pydefect 0.10.1 for the correction"}, "notes": ["Charges from +1 to −3 were calculated, in a supercell of 48 atoms whose images lie 9.8 Å apart. There, at one mean-value k-point, away from Γ, VASP relaxed 21 defect structures with PBEsol, and then, with r²SCAN, the best at each charge that the defect held. A relaxation stops, often at its first step in the second functional, once it is predicted to gain under 4 meV more in the first or 8 meV in the second, and that gain is counted. One that runs out of steps may have up to 50 meV left. The size correction (after Kumagai and Oba) uses a static permittivity of 14.6 to 16.4 by axis.", "Where Zr has a partly filled d or f shell, its levels are less sure, since r²SCAN misplaces such a shell.", "The remaining notes are on the crystal's structure and ground state.", "r²SCAN puts Cu's and Ag's filled d levels too high, so such a compound's gap is typically 0.6 to 1.1 eV too narrow, and can close."], "caution": "Some of these results are doubtful; see the notes after them.", "structure": {"cell": {"a": 9.844, "c": 5.855}, "sites": [["Y", "6c", 0.1359, 0.3582, 0], ["Cu", "2a", 0, 0, 0.0673], ["Ge", "2b", "1/3", "2/3", 0.4185], ["S", "2b", "1/3", "2/3", 0.7929], ["S", "6c", 0.0987, 0.577, 0.2593], ["S", "6c", 0.1013, 0.2581, 0.5462]], "relaxed_in": "r²SCAN", "starting_structure": "a calculated one from the Materials Project"}, "values": {"host_band_gap_eV": 2.86, "stable_charges": [1, 0, -3], "transition_levels": [{"charges": "+1/0", "above_valence_band_eV": 2.07, "below_conduction_band_eV": 0.79, "kind": "electron localised at the defect"}, {"charges": "0/-3", "above_valence_band_eV": 2.45, "below_conduction_band_eV": 0.41}], "formation_energy_with_fermi_level_at_valence_band_top_eV": {"+1": -0.67, "0": 1.41, "-1": 4.0, "-2": 6.57, "-3": 8.76}, "formation_energy_with_fermi_level_in_mid_gap_eV": 0.76, "growth_for_these_energies": {"favours_the_defect": "most", "chemical_potentials_from_elements_at_0_K_eV": {"Zr": -3.89, "Y": -4.92}, "in_equilibrium_with": ["elemental Ge", "solid Cu₅Ge₂S₇ (structure by analogy)", "solid ZrS₂ from the Materials Project", "solid Y₂ZrS₅ from the Materials Project"]}, "unpaired_electrons": {"+1": 0, "0": 1, "-3": 0}, "capture_of_a_carrier": {"charge_before": 0, "captures": "hole", "zero_phonon_line_eV": 2.07, "relaxation_energy_eV": 0.3, "mean_phonon_energy_meV": 28, "huang_rhys_factor": 10.7, "classical_barrier_to_nonradiative_capture_eV": 2.6, "emission_peak_if_radiative_eV": 1.77, "emission_width_at_300_K_eV": 0.31}}, "ground_state": {"method": "r²SCAN", "program": "our DFT code", "energy_above_hull_meV_per_atom": 0, "magnetic_order": "none"}, "notes_on_the_results": {"notes": ["Aligned by the mean electrostatic potential, HSE06's valence-band top lies 0.52 eV below r²SCAN's, and its conduction-band bottom 0.19 eV above r²SCAN's, whose gap is 2.15 eV with the supercell's settings. Unless it is said below, a deep level stays put while those edges move, so its depth changes by that edge's shift.", "At the level (+1/0) the electron is localised on a single Zr (one with 8 S neighbours). Its energy is taken from the orbital that it fills, in the distorted cell with that orbital empty, since r²SCAN would spread it out, and moves with the conduction-band bottom from r²SCAN to HSE06. The level (0/−3) takes more than one electron at once (negative U), and there the charge −1 lies 0.14 eV higher and −2 lies 0.26 eV higher.", "At a charge of +1, it has 8 S at 2.59 to 3.23 Å and 1 Cu at 2.99 Å, where Y had 8 S at 2.74 to 3.31 Å and 1 Cu at 3.11 Å. At a charge of −3, it has 6 S at 2.46 to 2.70 Å and 1 Cu at 3.19 Å, where Y had 8 S at 2.74 to 3.31 Å and 1 Cu at 3.11 Å (of which 2 S are now 3.29 to 3.52 Å away), and one S atom has moved 1.1 Å off its site. At a charge of 0 the defect has the localised electron. 69% of its orbital is on one Zr. The Zr's 8 bonds to S, of 2.59 to 3.23 Å, change by between −0.09 and +0.13 Å.", "At a charge of 0 the defect can capture a hole from the valence-band top, which frees 2.07 eV. The atoms then move, by 2.0 amu^½ Å in mass-weighted distance, and give 0.30 eV to phonons, so the emission peaks at 1.77 eV. Of that relaxation, 0.13 eV is the correction for the cell's size, mostly for the ions' polarisation beyond it. The motion and its forces are only those within the cell. By the forces that set off that motion, the phonons' mean energy is 28 meV, and so the Huang–Rhys factor is 11. That makes the band 0.22 eV wide at half its height in the cold, and 0.31 eV at 300 K. The two states' parabolas cross 2.6 eV up, which is the classical barrier to capture without light. Any error in HSE06's gap passes into these energies. Stiff modes rule the phonons' mean energy, so the Huang–Rhys factor is a lower bound. In our tests in GaN, this method's emission peaks were 0.15 to 0.9 eV too low.", "By this method an electron also traps itself in the perfect crystal, by perhaps 0.18 eV, so no more than the rest of its depth binds it to the defect.", "With the Fermi level less than 0.67 eV above the valence-band top its energy is below zero, so it would form until it had pushed the Fermi level back.", "Only the nearest neighbours are listed, so longer bonds may be left out. HSE06 often makes so wide a gap too narrow, by a few tenths of an eV or, in the widest, by over 2 eV, so levels may lie further from one edge or both than is given, and one just inside the true gap may be missed. The edges' error also passes into the formation energies of charged states, and of those with a shallow or localised carrier."], "on_the_method": {"known_error": "Twenty donors' levels were 0.15 eV from measured ones on average, but the seven deeper than 0.1 eV were 0.4 off and the worst 1.4; formation energies were 0.5 eV off for Schottky and Frenkel pairs, nearly all in halides, and a like calculation of neutral oxygen vacancies was 0.8 eV off."}}, "run_times": {"this_property": ["Our DFT code, r²SCAN single point (24 atoms, 36 k-points): 18 s on 4 vCPUs (AMD EPYC).", "Our DFT code, HSE06 single point with band energies (24 atoms, 36 k-points, bands at 3 k-points): 3.8 min on 16 vCPUs (AMD EPYC).", "Our DFT code, r²SCAN single point with band energies (24 atoms, 45 k-points, bands at 4 k-points): 28 s on 4 vCPUs (AMD EPYC).", "Our DFT code, r²SCAN DFPT Γ-point phonons, permittivity and Born charges with their ground state (24 atoms, 45 k-points, further k-points of its own for the field's response): 2.0 min on 16 vCPUs (AMD EPYC).", "pydefect, finite-size charge corrections, 27 runs: 2 to 4 s each on 4 vCPUs, summing to 61 s.", "Its runs, timed or not, include those on the perfect crystal, and any on an element, but not those behind its hull of competing phases."]}}